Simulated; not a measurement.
{"formula": "Y2FeC4", "space_group": "Ibam", "property": "magnetic moments under pressure", "method": {"name": "r²SCAN, from cells of slightly less and more volume with the shape and atoms relaxed, at 0 K", "program": "dft", "known_error": "In our tests of r²SCAN on three strongly magnetic metals, the net moment's fall with pressure was within 12% of the measured one in two of them, but three times too small in YFe₂, and in 29 crystals whose d ln m/d ln V was 1 or more, another meta-GGA found no magnetic order in half, and typically differed by a factor of two in the rest."}, "notes": ["The remaining notes are on the crystal's structure and ground state.", "r²SCAN puts the magnetic metals Cr, Fe and Co too low in energy beside many of their compounds, so one that has been made can seem unstable, most of all where that element is among its competing phases."], "caution": "The crystal's structure or ground state is in some doubt; see the notes after the results.", "structure": {"cell": {"a": 7.452, "b": 9.663, "c": 5.009}, "sites": [["Y", "8j", 0.1579, 0.3559, 0], ["Fe", "4a", 0, 0, 0.25], ["C", "8j", 0.1638, 0.6286, 0], ["C", "8j", 0.1648, 0.0777, 0]], "relaxed_in": "r²SCAN", "starting_structure": "a calculated one from the Materials Project"}, "values": {"log_moment_slope_with_log_volume": 3.94, "hydrostatic_bulk_modulus_GPa": 147}, "ground_state": {"method": "r²SCAN", "program": "dft", "energy_above_hull_meV_per_atom": 6, "magnetic_order": "antiferromagnetic"}, "notes_on_the_results": {"notes": ["With 2% less and more volume (steps of 0.02 in ln V), and the shape and atoms relaxed, in the same magnetic order, the pressure changes by +3.08 and −2.81 GPa, which is a bulk modulus of 147 GPa. Each 1% of volume changes a by 0.19%, b by 0.52% and c by 0.29%.", "The integral of the spin density's size, which is 0.12 μB per atom, changes by −7.80% when squeezed and by +7.95% when stretched, so d ln m/d ln V is 3.94.", "The remaining notes are on the crystal's structure and ground state.", "DFT often gives a metal weak moments that the real one lacks, so this one's may not be real."]}, "run_times": {"this_property": ["r²SCAN relaxation in a fixed cell, 9 runs (28 atoms, 240 k-points, spin-polarised): from 41 s (2 steps) to 96 s (5 steps) on 16 vCPUs (AMD EPYC), summing to 9.1 min."]}}